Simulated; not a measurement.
{"step": "Ni(tmeda)(C2H5)Cl* → Ni(tmeda)Cl* + C2H5*", "abbreviations": {"tmeda": "tetramethylethylenediamine, C6H16N2"}, "face": "Ni₂Al₃(10-11)", "about": "Part of a network of reactions for the thermal atomic layer deposition of Ni2Al3 on itself. The slab was cut from the crystal at rev-vdW-DF2's lattice (a = 4.023, c = 4.895 Å), and is 8.5 Å thick, with its lowest 56% of atoms held and Al outermost. In rev-vdW-DF2 it had the lowest surface energy of 27 endings of 9 low-index faces that aren't polar, each in its smallest cell, at chemical potentials midway between those of the film's equilibria with its two neighbouring solids. In rev-vdW-DF2's tests of this slab with Cl, CO and an adatom, a finer k-mesh than the energies' moved an energy of adsorption by up to 0.01 eV (0.9%), a wider cell (where the site was the same) by 0.01 eV (0.9%), and more held layers by 0.04 eV (2.9%), where the percentages are of those energies' mean size.", "method": "Plane-wave PAW DFT in our DFT code. rev-vdW-DF2 made the structures and vibrations, from starts that learned potentials proposed, and r²SCAN+rVV10, optB88-vdW and RPBE are single points on those structures. optB88-vdW is close kin to rev-vdW-DF2, so their agreement shows little, and RPBE has no dispersion, so it binds large fragments too weakly. A star marks what is adsorbed. Each fragment is alone in its cell on a clean face, where a film that grows is crowded and rough. Energies are electronic, with no zero-point energy unless they say so. The slab is Al96Ni48, with its lowest 80 atoms held, in a cell of 1.93 nm² by 30 Å, with a dipole correction. Its k-mesh is 2×2 shifted for structures and 3×3 for energies, which are extrapolated from a Gaussian smearing of 0.2 eV. Each energy had a search for lower electronic states. rev-vdW-DF2's also tested for a magnet, and the other methods have spin only where it found one. Wavenumbers are with the slab held still, so by the reduced mass the stretch of a bond to one of its atoms is too low, by up to about half where that atom is much the lighter. Reactants and products are each at their lowest found, and apart, from runs that aren't among those timed here. Atoms count as bonded within 1.22 times the sum of their covalent radii plus 0.1 Å, and hollows of different stacking aren't told apart.", "search": "The learned potential PET-MAD began 18 scans and 40 guesses with the bonds half made, and refined the lowest, which it also tried at 24 other places. Another learned potential climbed from 32 copies of the lowest tops. A second search began from a low pose of Ni(tmeda)(C2H5)Cl* that DFT had relaxed, and DFT also tried pulling that apart. DFT tried 3 of the lowest paths, and a lower one may exist. Moves between sites and conformers are taken to be faster than the step. One calculator jumped between all these structures, which is the likely cause of any warning on its trajectory's energy.", "known_errors": ["Against 15 barriers of small molecules on Ru, Rh, Ir and NiAl, derived from measurements (three are those of functionals that match molecular beams, one of them RPBE), the mean absolute error was 0.41 eV (46% of the mean size) in rev-vdW-DF2, 0.50 (55%) in r²SCAN+rVV10, 0.35 (39%) in optB88-vdW and 0.16 (18%) in RPBE. On average rev-vdW-DF2 put the 7 from the gas 0.56 eV (77%) too low, the 5 splittings on the surface 0.29 eV (31%) too low and the 3 recombinations 0.28 eV (22%) too high. In rev-vdW-DF2, 29 differences between them of over 0.2 eV (0.87 on average) were 58% off, and 86% had the right sign. So rev-vdW-DF2 missed our pass mark (0.2 eV and 25%, with differences under 50% off and 85% right in sign). RPBE met it. Trends between faces are barely tested. No measured case had a halogen, a precursor or a large ligand, or was on Mo or a silicide.", "In all 26 whole reactions that were checked against tabulated enthalpies (of metal halides, carbonyls and RuO₄), all four methods put the way from the gaseous precursor to the film too far uphill, by a mean 1.6 to 1.9 eV a molecule (47% to 57% of the mean size). Their spread doesn't show this error, and how it's shared among the steps is unknown.", "A random 162 steps were searched again on PET-MAD alone, about three times as hard and from another seed. In rev-vdW-DF2 its top was over 0.1 eV lower (about 14% of a typical barrier) in 24, and that much higher in 11. Only 10 of the lower ones were converged saddles that lead to the products, and those were at most 0.5 eV lower.", "As a test of the program alone, VASP made r²SCAN+rVV10 single points on the same structures for 1099 steps of smaller fragments without spin. Its barriers differed from our DFT code's by a mean 0.004 eV (0.6% of their mean size), and by at most 0.03."], "outcome": "The top is a saddle that was converged on DFT's forces, with a negative curvature along its mode. DFT relaxations from its two sides gave the structures before and after it. Those could stop at 0.05 eV/Å, so either may be a shelf and no true minimum. The Ni–C distance is already 2.42 Å in the minimum before this saddle, as such a bond is stretched in the reactant too.", "top_above_the_reactants_eV": {"rev-vdW-DF2": 0.3, "r²SCAN+rVV10": 0.37, "optB88-vdW": 0.3, "RPBE": 0.31, "range": "0.07 eV, 22% of their mean size (0.07 eV without RPBE)"}, "reaction_energy_eV": {"rev-vdW-DF2": -1.72, "r²SCAN+rVV10": -1.76, "optB88-vdW": -1.7, "RPBE": -1.47, "range": "0.29 eV, 17% of their mean size (0.06 eV without RPBE)", "signs": "agree"}, "rates": {"about": "By transition-state theory, at kT/h over the highest in free energy of the top and the two sides, with no tunnelling, diffusion or count of equivalent paths. Where two fragments meet, a constant is per site, and is to be multiplied by both coverages. The adsorbate's atoms vibrate harmonically on a rigid slab, with imaginary modes and those under 50 cm⁻¹ raised to that, which understates the entropy of what is loosely bound.", "°C": [200, 300, 400], "forward": {"rev-vdW-DF2_zero_point_change_to_the_top_eV": -0.02, "rev-vdW-DF2_prefactor_over_the_top_at_300_°C_per_s": "5.1e+12", "log10_rate_constant_per_s": {"rev-vdW-DF2": [9.7, 10.2, 10.6], "r²SCAN+rVV10": [8.9, 9.6, 10.1], "optB88-vdW": [9.6, 10.2, 10.6], "RPBE": [9.6, 10.1, 10.6], "range": [0.8, 0.6, 0.5], "range_without_RPBE": [0.8, 0.6, 0.5]}}, "backward": {"rev-vdW-DF2_zero_point_change_to_the_top_eV": -0.06, "rev-vdW-DF2_prefactor_over_the_top_at_300_°C_per_s": "2.3e+13", "log10_rate_constant_per_s": {"rev-vdW-DF2": [-7.6, -3.9, -1.3], "r²SCAN+rVV10": [-8.8, -4.9, -2.1], "optB88-vdW": [-7.4, -3.8, -1.2], "RPBE": [-5.1, -1.8, 0.5], "range": [3.7, 3.1, 2.6], "range_without_RPBE": [1.4, 1.1, 0.9]}}}, "in_rev-vdW-DF2": {"apart": {"Ni(tmeda)(C2H5)Cl*": "Ni to 4 Al; C to 1 Al; Cl to 1 Al", "Ni(tmeda)Cl*": "Ni to 4 Al; N to 1 Al; Cl to 1 Al", "C2H5*": "C to 1 Al"}, "along_the_path": {"before": {"eV_against_the_top_on_the_structures_mesh": -0.29, "parting_Ni1–C2_Å": 2.42, "bonded": "Ni to 4 Al; C to 1 Al; Cl to 1 Al"}, "top": {"eV_against_the_top_on_the_structures_mesh": 0.0, "parting_Ni1–C2_Å": 3.22, "bonded": "Ni to 4 Al; C to 2 Al; Cl to 1 Al"}, "after": {"eV_against_the_top_on_the_structures_mesh": -1.09, "parting_Ni1–C2_Å": 4.62, "bonded": "Ni to 4 Al; C to 1 Al; Cl to 1 Al"}}, "at_the_top": {"bonds_to_the_slab_Å": {"Ni1–Al(s)": [2.39, 2.42, 2.49, 2.52], "C2–Al(s)": [2.18, 2.52], "Cl33–Al(s)": [2.31]}, "own_bonds_Å": {"C2–C5": 1.53, "C9–N13": 1.46, "N13–C14": 1.46, "N13–C18": 1.46, "C18–C21": 1.53, "Ni1–N24": 2.21, "C21–N24": 1.5, "N24–C25": 1.48, "N24–C29": 1.48, "Ni1–Cl33": 2.44}, "bader_charge_e": -2.69, "bader_charges_e": {"Ni1": -1.17, "C2": -0.71, "C5": -0.01, "C9": 0.32, "N13": -0.95, "C14": 0.34, "C18": 0.35, "C21": 0.28, "N24": -0.92, "C25": 0.3, "C29": 0.29, "Cl33": -0.78}, "work_function_eV": {"clean": 3.88, "with_it": 3.24}, "largest_move_of_a_slab_atom_Å": 0.25, "wavenumbers_cm-1": "155i 34 44 54 61 69 82 87 107 118 132 144 148 159 189 194 197 205 241 249 264 270 282 315 328 333 349 359 406 427 433 465 513 577 750 783 839 898 902 926 962 981 1009 1027 1032 1073 1081 1091 1111 1120 1141 1158 1194 1194 1212 1252 1283 1299 1334 1360 1369 1372 1381 1393 1397 1406 1418 1423 1426 1430 1432 1439 1441 1447 1448 1454 1459 1462 2772 2814 2820 2826 2858 2868 2874 2886 2898 2946 2965 2968 2971 2972 2979 2982 3011 3013 3022 3048 3050", "structure_Å": "Ni1 0.00 0.00 1.63; C2 2.28 2.23 2.02; H3 2.25 3.31 2.27; H4 1.48 1.78 2.64; C5 3.59 1.61 2.53; H6 3.69 0.56 2.21; H7 3.64 1.62 3.63; H8 4.50 2.13 2.17; C9 0.16 2.72 4.91; H10 0.57 3.63 4.43; H11 -0.27 3.01 5.89; H12 -0.64 2.34 4.27; N13 1.23 1.74 5.06; C14 2.31 2.30 5.85; H15 2.70 3.20 5.35; H16 3.13 1.58 5.95; H17 1.98 2.59 6.87; C18 0.76 0.50 5.66; H19 1.65 -0.09 5.94; H20 0.22 0.70 6.61; C21 -0.18 -0.37 4.83; H22 -1.10 0.17 4.57; H23 -0.48 -1.19 5.51; N24 0.34 -1.01 3.57; C25 1.74 -1.42 3.73; H26 1.87 -2.08 4.61; H27 2.39 -0.54 3.83; H28 2.05 -1.98 2.83; C29 -0.48 -2.23 3.37; H30 -0.15 -2.76 2.47; H31 -1.54 -1.95 3.24; H32 -0.39 -2.90 4.24; Cl33 -1.98 1.19 2.42; Al(s) -1.04 -1.41 -0.04; Al(s) 1.15 1.75 0.22; Al(s) -1.57 1.26 0.16; Al(s) 1.58 -0.86 0.06; Al(s) 3.62 2.55 -0.09"}}, "notes": ["Whatever has over nine atoms other than H is in a wider cell than the rest. Each energy is taken against its own cell's clean slab."], "doubts": ["Some of these results are doubtful; see the notes after them."], "notes_on_the_results": {"doubts": ["Ni(tmeda)(C2H5)Cl* has a pose 0.84 eV lower in rev-vdW-DF2 that counts as broken, though its Ni–C distance is only 2.53 Å, so its energy depends on where a bond is taken to end."]}, "run_times": ["a search for a fragment's poses with the learned potential PET-MAD (177 atoms): 2,753 s on 16 vCPUs (Intel Xeon).", "a search for a step's saddles with the learned potential PET-MAD, 2 runs (177 atoms): 3,760 to 3,775 s each on 16 vCPUs (Intel Xeon).", "rev-vdW-DF2 search for a saddle and its ends in our DFT code, with the learned potential PET-MAD choosing the steps, 5 runs (177 atoms): 2,385 to 4,844 s each on 16 vCPUs (AMD EPYC, Intel Xeon).", "rev-vdW-DF2 relaxation of a slab in our DFT code (144 atoms): 128 s on 16 vCPUs (Intel Xeon).", "a run of our DFT code that needed more memory, 2 runs (144 to 177 atoms): 225 to 572 s each on 16 vCPUs (AMD EPYC, Intel Xeon).", "rev-vdW-DF2 single point on a slab in our DFT code, with a search for lower electronic states, 2 runs (144 to 177 atoms): 515 to 630 s each on 32 vCPUs (AMD EPYC, Intel Xeon).", "r²SCAN+rVV10 single point on a slab in our DFT code, with a search for lower electronic states, 2 runs (144 to 177 atoms): 327 to 364 s each on 16 vCPUs (AMD EPYC, Intel Xeon).", "optB88-vdW single point on a slab in our DFT code, with a search for lower electronic states, 2 runs (144 to 177 atoms): 131 to 301 s each on 16 vCPUs (AMD EPYC, Intel Xeon).", "RPBE single point on a slab in our DFT code, with a search for lower electronic states, 2 runs (144 to 177 atoms): 115 to 268 s each on 16 vCPUs (AMD EPYC, Intel Xeon).", "rev-vdW-DF2 single point on a slab in our DFT code, with a search for lower electronic states (144 atoms): 91 s on 16 vCPUs (Intel Xeon).", "searches for saddles and their ends with a learned potential, and not DFT (177 atoms): 37 s on one shared H100.", "rev-vdW-DF2 force constants of an adsorbate by finite differences in our DFT code, 6 runs (177 atoms): 1,122 to 1,592 s each on 16 vCPUs (AMD EPYC, Intel Xeon)."]}